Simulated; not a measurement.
{"formula": "Li4Al3Ge3O12Cl", "space_group": "P-43n", "property": "electronic permittivity and Born charges", "method": {"name": "HSE06 perturbation theory, with the ions held, on the structure from r²SCAN", "program": "dft", "known_error": "In our tests of HSE06 on 19 crystals without moments, the electronic permittivity was typically 2% from the measured one, and at worst 35% too low."}, "notes": ["The indices and the reflectance, at normal incidence, hold well below the gap and above the vibrations, and the polarisability is by Clausius and Mossotti's relation.", "Tensors have x along a and y in the plane of a and b, and a Born tensor is that of the atom at its site's listed position, with a row for each direction of the field.", "The structure's stability wasn't tested in HSE06.", "The remaining notes are on the crystal's structure and ground state.", "The gap in r²SCAN is typically 20 to 30% too narrow, by our tests."], "structure": {"cell": {"a": 8.591}, "sites": [["Li", "8e", 0.1717, 0.1717, 0.1717], ["Al", "6c", 0.25, 0.5, 0], ["Ge", "6d", 0.25, 0, 0.5], ["O", "24i", 0.1002, 0.3634, 0.6371], ["Cl", "2a", 0, 0, 0]], "relaxed_in": "r²SCAN", "starting_structure": "a calculated one from the Materials Project"}, "values": {"electronic_permittivity": 2.44, "refractive_index": 1.56, "principal_refractive_indices": [1.563, 1.563, 1.563], "birefringence": 0.0, "reflectance_below_the_gap": 0.048, "electronic_polarisability_Å3_per_formula_unit": 24.6, "electronic_permittivity_tensor": [[2.44, 0, 0], [0, 2.44, 0], [0, 0, 2.44]], "born_charges_e": [{"site": "Li", "mean": 1.08, "tensor": [[1.08, -0.02, 0.04], [0.04, 1.08, -0.02], [-0.02, 0.04, 1.08]]}, {"site": "Al", "mean": 2.58, "tensor": [[2.94, 0, 0], [0, 2.4, 0.39], [0, -0.39, 2.4]]}, {"site": "Ge", "mean": 3.05, "tensor": [[3.33, 0, 0], [0, 2.92, -0.22], [0, 0.22, 2.92]]}, {"site": "O", "mean": -1.68, "tensor": [[-1.47, 0.11, 0.04], [0.14, -1.81, -0.59], [-0.08, -0.59, -1.76]]}, {"site": "Cl", "mean": -1.07}]}, "ground_state": {"method": "r²SCAN", "program": "dft", "energy_above_hull_meV_per_atom": 12, "magnetic_order": "none"}, "run_times": {"this_property": ["HSE06 single point (46 atoms, 4 k-points): 13 s on 16 vCPUs (AMD EPYC).", "HSE06 DFPT permittivity and Born charges with their ground state (46 atoms, 4 k-points, further k-points of its own for the field's response): 61 s on 16 vCPUs (AMD EPYC).", "Together these used 20 vCPU-minutes."]}}